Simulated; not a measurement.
{"formula": "ZnTe", "space_group": "F-43m", "property": "core-level binding energy in X-ray photoemission", "of": {"line": "Te 3d5/2"}, "method": {"name": "HSE06 without the valence electrons' spin–orbit coupling, with a core electron taken out of one atom in a supercell of 32 atoms, and the valence electrons relaxed (ΔSCF)", "program": "dft", "known_error": "In our tests without moments, this calculation in HSE06 put 15 measured lines of elements past Ti too low by 0.4 to 2.8 eV, so only differences between one element's crystals should be set against measurements."}, "notes": ["The hole leaves the supercell charged. The DFT code adds 0.28 eV for its periodic images, with the electrons' permittivity of 7.8 that it gives in r²SCAN.", "Counted from the valence band's top, an energy tells as much of that top as of the atom's charge, and a spectrum that is counted from the Fermi level would lie higher.", "If the valence band's top is mainly of the p states of Te, spin–orbit coupling would raise it, and the energy with it, by tenths of an eV.", "The energies are the calculation's own, with no measured line to set their scale. In the supercell, the DFT code's search for a lower state of the electrons was off. Satellites, vibrations and surfaces are left out.", "The remaining notes are on the crystal's structure and ground state.", "The gap in r²SCAN+rVV10 is typically 20 to 30% too narrow, by our tests.", "With spin–orbit coupling a gap in r²SCAN+rVV10 is usually too narrow, so it needn't be nearer the real one than the gap without."], "structure": {"cell": {"a": 6.082}, "sites": [["Zn", "4a", 0, 0, 0], ["Te", "4c", 0.25, 0.25, 0.25]], "relaxed_in": "r²SCAN+rVV10", "starting_structure": "a calculated one from the Materials Project"}, "values": {"binding_energy_from_the_valence_band_top_eV": 569.13, "counted_from": "the valence band's top"}, "ground_state": {"method": "r²SCAN+rVV10", "program": "dft", "energy_above_hull_meV_per_atom": 0, "magnetic_order": "none"}, "notes_on_the_results": {"notes": ["The same calculation in plain r²SCAN gives 572.10 eV. Part of that difference is the core's own, and alike in all of the element's crystals.", "The remaining notes are on the crystal's structure and ground state.", "The crystal's relaxation began in space group P3_1 with 6 atoms in the primitive cell, and ended within 0.03 Å of the higher symmetry of space group F-43m."]}, "run_times": {"this_property": ["HSE06 single point (2 atoms, 128 k-points): 6 s on 16 vCPUs (AMD EPYC).", "r²SCAN DFPT permittivity and Born charges with their ground state (2 atoms, 7×7×7 k-mesh, 7×7×7 k-mesh for the density and further k-points of its own for the field's response): 9 s on 4 vCPUs (AMD EPYC).", "pydefect, image-charge correction: 1 s on 4 vCPUs (Intel Xeon).", "HSE06 ΔSCF core-level binding energy from a ground state and a spin-polarised core-hole run (32 atoms, 2×2×2 k-mesh): 17 min on 16 vCPUs (AMD EPYC).", "r²SCAN+rVV10 single point (2 atoms, 128 k-points): 4 s on 4 vCPUs (AMD EPYC).", "r²SCAN single point (2 atoms, 128 k-points): 4 s on 4 vCPUs (AMD EPYC).", "r²SCAN ΔSCF core-level binding energy from a ground state and a spin-polarised core-hole run (32 atoms, 2×2×2 k-mesh): 23 s on 16 vCPUs (AMD EPYC).", "Together these used 4.6 vCPU-hours."]}}